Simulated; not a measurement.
{"formula": "ScCuZnAl", "space_group": "F-43m", "property": "relaxed structure and formation energy", "method": {"name": "r²SCAN", "program": "dft", "known_error": "On alloys and other crystals with few anions or none in our tests, it missed measured formation enthalpies by 0.05 eV per atom and volumes by 1.5% on average. Its competing phases and elements may have used any of our builds. Put on one zero, their energies agreed within 0.13 meV per atom in nine of ten, but about one magnetic run in fifty ended in another state."}, "notes": ["A learned potential took the relaxation's first steps, and DFT finished it. No distortion of lower symmetry was looked for, except any that an order of spins or orbitals brings, so the crystal may be unstable against one.", "The hull is built from a list of measured and predicted phases of these elements, in the same method. Most of those were relaxed by a learned potential and then loosely by DFT, which in a few left the potential's cell as it was.", "In our tests the cohesive energies of 22 transition metals missed by 0.4 eV per atom on average, and a compound carries its elements' errors in proportion.", "The states at the Fermi level are averaged over about 0.1 eV.", "The formation energy is relative to hcp Sc (ferromagnetic in r²SCAN, unlike the real metal; the moments lower that metal by about 40 meV per Sc atom), fcc Cu, hcp Zn and fcc Al.", "Our list of phases has no other structure of this formula, so none was compared."], "structure": {"cell": {"a": 6.248}, "sites": [["Sc", "4a", 0, 0, 0], ["Cu", "4c", 0.25, 0.25, 0.25], ["Zn", "4d", 0.75, 0.75, 0.75], ["Al", "4b", 0.5, 0.5, 0.5]], "relaxed_in": "r²SCAN", "before_relaxation": {"source": "a calculated one from the Open Quantum Materials Database", "space_group": "F-43m", "cell": {"a": 6.313}, "sites": [["Sc", "4a", 0, 0, 0], ["Cu", "4c", 0.25, 0.25, 0.25], ["Zn", "4d", 0.75, 0.75, 0.75], ["Al", "4b", 0.5, 0.5, 0.5]]}}, "values": {"formation_energy_eV_per_atom": -0.407, "energy_above_hull_meV_per_atom": 20, "cohesive_energy_eV_per_atom": 3.65, "band_gap_eV": 0.0, "states_at_fermi_level_per_eV_per_atom": 0.28, "unenhanced_sommerfeld_coefficient_mJ_per_K2_per_mol_of_atoms": 0.65, "density_g_per_cm3": 5.47, "volume_Å3_per_atom": 15.24, "magnetic_order": "none", "dimensions_of_bonding": 3, "is_polar": false, "nearest_neighbours_Å": {"Cu–Al": 2.71, "Sc–Zn": 2.71}, "neighbours": {"Sc": "4 Zn at 2.71 Å, 4 Cu at 2.71 Å and 6 Al at 3.12 Å", "Cu": "4 Al at 2.71 Å, 4 Sc at 2.71 Å and 6 Zn at 3.12 Å", "Zn": "4 Sc at 2.71 Å, 4 Al at 2.71 Å and 6 Cu at 3.12 Å", "Al": "4 Cu at 2.71 Å, 4 Zn at 2.71 Å and 6 Sc at 3.12 Å"}, "lowest_mixture_of_other_formulas": [{"formula": "ScCu2Al", "space_group": "Fm-3m", "share_of_atoms": 0.286, "formation_energy_eV_per_atom": -0.435, "structure_is_from": "the Materials Project"}, {"formula": "ScZnAl", "space_group": "P6_3mc", "share_of_atoms": 0.268, "formation_energy_eV_per_atom": -0.489, "structure_is_from": "our own calculations"}, {"formula": "Sc2Cu6Al5", "space_group": "Pm-3", "share_of_atoms": 0.232, "formation_energy_eV_per_atom": -0.411, "structure_is_by_analogy": true}, {"formula": "ScZn3", "space_group": "Pnma", "share_of_atoms": 0.214, "formation_energy_eV_per_atom": -0.359, "structure_is_by_analogy": true}], "energy_above_that_mixture_meV_per_atom": 20}, "notes_on_the_results": {"notes": ["No lower state came from starting with parallel spins."]}, "run_times": {"relaxation_and_ground_state": ["The learned potential PET-MAD, first guess at the structure, which DFT may not use (4 atoms): 16 s on 4 vCPUs (AMD EPYC).", "r²SCAN single point, 4 runs (4 atoms): from 5 s (8×8×8 k-mesh, light settings) to 8 s (8×8×8 k-mesh, spin-polarised, light settings) on 4 vCPUs (AMD EPYC), summing to 26 s.", "r²SCAN relaxation, 2 runs (4 atoms, 4 steps): 9 s (9×9×9 k-mesh) and 17 s (15×15×15 k-mesh) on 4 vCPUs (AMD EPYC).", "r²SCAN single point with band energies (4 atoms, 9×9×9 k-mesh, bands at 132 k-points): 12 s on 4 vCPUs (AMD EPYC).", "Together these used 5.3 vCPU-minutes."]}}